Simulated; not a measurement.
{"formula": "Mg3Al2Si3O12", "space_group": "Ia-3d", "property": "the electronic and static permittivities, Born charges and optical vibrations at Γ", "method": {"name": "the dielectric response, starting from the crystal as relaxed in PBE0", "program": "our DFT code", "run_in": "PBE0", "as_run": ["Our DFT code calculated the response to a field and the vibrations at Γ by perturbation theory in PBE0, for the relaxed crystal. The force constants come from a coarser k-mesh than usual, and are corrected by the change that r²SCAN shows between the two."], "by_quantity": ["birefringence: PBE0, of the electrons alone, at long wavelengths; in size", "refractive index: PBE0, of the electrons alone, at long wavelengths"], "in_general": "Perturbation theory gives the electronic permittivity and, except in most magnets, the Born charges. Where it can't take the ground state's functional, another stands in. Harmonic vibrations give the ions' part. Against measurements, r²SCAN's electronic permittivity was typically 5% off (HSE06's 2%), at worst 31% high or 66% low, and the top frequency 3%. Across 120 crystals, r²SCAN's static permittivity was typically 4% off below 20, and 21% above. Our DFT code gives the electrons' response and force constants. A repeat uses VASP. Our own scripts take slopes where runs give only forces or Berry phases, impose symmetry and sum rules, find the modes, and apply Gonze and Lee's formulas."}, "notes": ["Our DFT code calculated the response to a field and the vibrations at Γ by perturbation theory in PBE0, for the relaxed crystal. The force constants come from a coarser k-mesh than usual, and are corrected by the change that r²SCAN shows between the two."], "values": {"electronic_permittivity": 2.88, "static_permittivity": 14.0, "refractive_index": 1.696, "birefringence": 0, "lowest_optical_vibration_at_Γ_in_cm⁻¹": 108, "highest_vibration_at_Γ_without_the_longitudinal_shift_in_cm⁻¹": 1075, "highest_vibration_at_Γ_with_the_longitudinal_shift_in_cm⁻¹": 1075}, "structure": {"cell": {"a": 11.445}, "sites": [["Mg", "24c", 0.125, 0, 0.25], ["Al", "16a", 0, 0, 0], ["Si", "24d", 0.375, 0, 0.25], ["O", "96h", 0.0329, 0.5503, 0.3467]], "relaxed_in": "PBE0", "starting_structure": "a measured one from the Crystallography Open Database"}, "notes_on_the_results": {"notes": ["Electronic permittivity ε∞, with the ions held: 2.88. Well below the gap and above the vibrations, the mean gives a refractive index of 1.696.", "Born charges in e, as means over directions: Mg +2.27 (principal values +1.99, +2.41 and +2.42), Al +3.12 (principal values +2.75, +3.30 and +3.30), Si +3.10, O −1.86 (principal values −2.40, −1.62 and −1.57).", "Static permittivity, with the ions free and the cell held: 14.0. Of the 11.1 that the ions add to the mean, 4.45 comes from the vibration at 121 cm⁻¹ (kinetic energy 76% Mg and 12% O), 2.17 from that at 186 cm⁻¹ (79% Mg and 13% O) and 1.26 from that at 455 cm⁻¹ (60% Al and 35% O). The polar vibrations' mean frequency, weighted by what each adds and taken over inverse squares, is 168 cm⁻¹.", "Optical vibrations at Γ, without the longitudinal shift, run from 108 to 1075 cm⁻¹, and number 237. The lowest one's kinetic energy is 80% Mg and 18% O, and the highest one's 62% O and 37% Si. With the field that a long polar wave brings, the polar vibrations reach 1064 cm⁻¹ at most, so the highest frequency is still the 1075 of one that isn't polar."]}, "run_times": {"this_calculation": ["Our DFT code, PBE0 DFPT Γ-point phonons with their ground state (80 atoms, 2×2×2 k-mesh): 45 min on 32 vCPUs (AMD EPYC).", "Our DFT code, r²SCAN DFPT Γ-point phonons with their ground state, 2 runs (80 atoms): 75 s (2×2×2 k-mesh) and 2.9 min (3×3×3 k-mesh) on 16 vCPUs.", "Our DFT code, PBE0 single point (80 atoms, 2×2×2 k-mesh): 71 s on 16 vCPUs (Intel Xeon).", "Our DFT code, PBE0 DFPT permittivity and Born charges with their ground state (80 atoms, 2×2×2 k-mesh): 8.7 min on 32 vCPUs (Intel Xeon).", "Together these used 30 vCPU-hours."]}}